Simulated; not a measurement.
{"material": "amorphous Ge₃₉As₂₂Te₃₉", "nominal_atomic_percent": {"As": 22.0, "Ge": 39.0, "Te": 39.0}, "how_its_cells_were_made": "A learned potential (a NEP) cooled 6 melts of about 100 atoms (starting temperature 1200 K) at 0.7 K/ps, under 0.3 GPa, and another, PET-MAD, annealed them. VASP, in r²SCAN+rVV10 without spin, then relaxed each glass's atoms and volume at 0 K. The melts were cooled under a load, which was chosen to bring six trial glasses near their measured densities. So fast a quench leaves more disorder than a real glass has, and the composition may really crystallise or unmix.", "cell": "Number 3 of 6. One cell's values scatter about the glass's.", "atoms_in_the_cell": {"As": 22, "Ge": 39, "Te": 39}, "structure": {"method": "A learned potential's quench, last relaxed in r²SCAN+rVV10 by our DFT code.", "cubic_cell_side_angstrom": 14.417, "positions_angstrom": {"As": [[7.62, 0.47, 6.78], [2.92, 10.26, 11.54], [6.45, 2.52, 3.39], [8.36, 13.03, 5.27], [5.98, 0.24, 2.6], [6.58, 5.53, 4.99], [8.57, 4.43, 5.93], [3.71, 6.53, 7.58], [5.07, 7.14, 9.5], [10.24, 0.98, 4.17], [11.82, 4.61, 3.7], [0.81, 11.0, 10.49], [12.69, 9.42, 7.89], [1.04, 0.92, 14.25], [2.96, 4.0, 10.99], [1.96, 13.8, 1.53], [3.27, 1.56, 10.68], [2.75, 2.9, 3.32], [14.3, 4.97, 0.27], [4.01, 11.4, 5.63], [11.99, 1.83, 0.64], [0.32, 2.45, 3.59]], "Ge": [[0.57, 1.17, 6.61], [9.66, 5.74, 4.1], [3.57, 0.59, 2.94], [10.68, 2.75, 2.56], [10.13, 9.38, 2.15], [12.52, 11.43, 13.8], [9.9, 0.81, 7.78], [1.58, 7.88, 14.2], [3.08, 7.83, 10.89], [12.46, 3.46, 9.47], [5.72, 12.45, 11.41], [14.02, 6.85, 4.6], [0.88, 0.89, 10.74], [6.46, 7.66, 6.47], [9.16, 7.04, 1.9], [2.22, 5.08, 8.86], [8.65, 0.89, 13.7], [5.31, 4.81, 10.42], [6.26, 0.94, 0.21], [9.06, 11.51, 7.1], [12.32, 5.7, 1.54], [3.11, 13.65, 5.02], [6.38, 11.58, 4.8], [3.24, 1.45, 13.17], [13.38, 10.06, 11.87], [0.17, 0.05, 3.03], [14.27, 2.7, 1.18], [8.23, 2.16, 5.01], [14.09, 10.67, 3.45], [2.74, 10.07, 3.72], [5.93, 8.78, 2.63], [10.79, 9.86, 6.3], [5.4, 12.86, 8.85], [3.18, 3.2, 5.74], [5.01, 4.67, 6.63], [8.74, 11.48, 13.24], [9.59, 12.16, 10.95], [10.24, 7.45, 5.93], [9.0, 4.71, 9.7]], "Te": [[0.51, 12.96, 5.16], [8.85, 13.14, 0.88], [6.4, 10.32, 12.83], [6.11, 3.22, 8.46], [0.95, 13.06, 12.2], [3.95, 7.72, 3.93], [11.6, 13.39, 12.19], [6.8, 7.19, 0.79], [0.88, 4.06, 6.83], [11.61, 2.02, 6.16], [4.5, 13.57, 13.6], [7.7, 9.25, 4.58], [13.72, 7.66, 12.99], [12.61, 8.17, 2.53], [5.58, 11.37, 2.26], [13.85, 2.82, 11.7], [2.44, 10.31, 14.18], [7.03, 10.7, 8.53], [12.39, 13.91, 1.77], [10.91, 12.9, 8.26], [8.66, 7.4, 8.02], [7.39, 4.85, 11.95], [4.76, 3.14, 14.37], [7.75, 14.18, 11.28], [11.36, 5.52, 10.81], [3.55, 6.59, 13.1], [14.05, 14.37, 8.72], [0.8, 9.19, 5.46], [1.58, 6.24, 1.88], [11.41, 9.45, 10.14], [12.58, 6.84, 7.06], [10.28, 5.61, 14.36], [10.16, 2.06, 10.05], [3.29, 11.22, 8.12], [8.25, 3.45, 1.66], [3.41, 0.88, 7.06], [11.74, 11.51, 4.46], [10.44, 9.53, 13.84], [0.84, 7.08, 9.74]]}}, "density": {"method": "The volume that VASP's r²SCAN+rVV10 gave after the learned potential's quench.", "known_error": "It was about 4% under the measured density in 32 chalcogenide glasses and films.", "g_per_cm3": 5.24}, "thermal_conductivity": {"method": "Calculated by the harmonic theory of Allen and Feldman, in r²SCAN+rVV10 without spin, by our plane-wave PAW DFT code. That relaxed the cell's atoms again at its volume, to 0.003 eV/Å, and found its force constants by perturbation theory, at 300 eV and Γ. They were interpolated to 4×4×4 wavevectors. The long-ranged forces of the Born charges are left out in this cell, where the filled and empty levels at that k-point, which may be a defect's, lie within 0.5 eV, and the levels there are smeared by 0.05 eV. A mode's diffusivity sums its couplings to the others by the heat flux, and we gave that sum's delta function a Gaussian's standard deviation of 0.38 meV, which is four spacings of the lower half of the modes. The modes have Bose–Einstein statistics, and the structure is frozen at every temperature. Anharmonicity, the long free paths of sound waves, any electrons' heat and a film's interfaces are left out.", "known_error": "It usually reads low, and it failed its check on changes. For about 35 chalcogenide glasses and films at room temperature, it gave a median of about 0.75 of the measured value, and 0.6 to 1.15 for eight in ten. Most bulk selenides read about 0.7, as did Ge₂Sb₂Te₅, the best-measured film, while one laboratory's films and two Te-rich glasses mostly read high. It followed the changes among bulk Ge–Ga–Se glasses, but among like tellurides it did worse than assuming none. Other temperatures are unchecked, and many such glasses soften or crystallise below 600 K.", "at_300_k_w_per_m_k": 0.145, "along_x_y_and_z_at_300_k_w_per_m_k": [0.158, 0.15, 0.126], "by_temperature_w_per_m_k": {"100 K": 0.132, "150 K": 0.139, "200 K": 0.142, "250 K": 0.144, "300 K": 0.145, "400 K": 0.145, "500 K": 0.146, "600 K": 0.146}}, "run_times": ["r²SCAN+rVV10 relaxation, perturbation theory and Allen–Feldman sums in our DFT code (100 atoms): 970 s on 16 vCPUs (AMD EPYC)."]}